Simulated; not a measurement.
{"material": "amorphous SiO₂/largely crystalline HfO₂ with an oxide layer of 75% In and 25% Ca", "family": "dipole layers between amorphous silica and largely crystalline hafnia", "design": {"dopant": "Ca", "codopant": "In", "share": 75}, "added_cations_1e14_per_cm2": {"Ca": 1.81, "In": 5.44}, "method": "Learned potentials made this structure. NEP89 quenched the two films, and PET-MAD relaxed them, and then, with every mass set to 25 u, melted the middle of the stack at 5000 K, held it at 3200 K for 4.5 ps, cooled it to 1400 K in 9 ps and then to 100 K, and relaxed it. r²SCAN at 500 eV (PAW, Γ point, dipole correction) then relaxed it for up to 12 steps, towards 0.12 eV/Å. Atoms tagged 0 stayed where the potentials put them, and those tagged 2 moved as one body. The undoped stacks' and crystalline oxides' values were calculated beforehand in the DFT code, with the same PAW files. A threshold shift is the vacuum step of a blank, which is the same stack with a layer of HfO₂, less this stack's.", "check_against_measurements": "This method missed its check: for six elements, differences between mean shifts were 0.32 V off, where 0.25 was allowed and predicting no change gives 0.44. That supports a large change's direction, and not its size. The other quantities are unchecked. No measured shift was compared for Ca. No measured shift was compared for In.", "limits": "There is no silicon channel, gate metal or fixed charge, and the layer was put at the interface by hand. The potentials have no explicit long-range electrostatics. PET-MAD's energies favour large dipoles more than r²SCAN's do, so it probably exaggerates differences between layers. The slab's free faces can set its gap. The melt's height is fixed by an assumed volume for each oxide, which the added thickness mostly repeats.", "note": "This is one small glass. Its step scatters from glass to glass by 0.6 to 1.2 V, depending on the layer, so only the mean of many is a prediction. A state's shares are as the DFT code divides it among the atoms, and another division would give other shares.", "zero_of_the_shifts": "The blank only adds HfO₂ to HfO₂, which should shift nothing, yet its vacuum step lies 0.26 ± 0.05 V from that of the stack with no layer, for an unknown cause. So the zero of these shifts is unsure by about that much, and those from the blank were mostly more negative than the measured ones.", "threshold_shift_of_all_cells_V": {"mean": -0.485, "standard_error": 0.079, "cells": 127, "mean_from_the_stack_with_no_layer": -0.219}, "r2SCAN": {"vacuum_step_hafnia_less_silica_eV": -0.625, "slab_gap_eV": 2.801, "highest_filled_state_shares": {"O": 0.95, "Si": 0.0, "Hf": 0.02, "In": 0.02, "Ca": 0.01}, "lowest_empty_state_shares": {"O": 0.57, "Si": 0.02, "Hf": 0.05, "In": 0.34, "Ca": 0.01}, "threshold_shift_V": -0.604, "largest_force_left_eV_per_angstrom": 0.282, "dopants": {"Ca": {"effective_coordination_number": 5.39, "oxygen_bond_angstrom": 2.356, "share_of_its_oxygens_on_Si": 0.0, "share_of_its_oxygens_on_Hf": 0.91}, "In": {"effective_coordination_number": 4.66, "oxygen_bond_angstrom": 2.127, "share_of_its_oxygens_on_Si": 0.14, "share_of_its_oxygens_on_Hf": 0.73}}, "Si_O_Si_bridges": 46, "oxygens_on_one_Si": 4, "O_O_bonds": 0}, "structure_from_the_learned_potentials": {"cell_angstrom": [10.5, 10.5, 29.0], "elements": "O Si O O Si Si O O O O O Si O Si O Si O O Si O O O O Si Si O Si O Si O Si O O O Si Si O O Si O O O Si O Si O Si Si Si O O O Si Si O O O Si O O O O O O O Si O O O O O O O O O Hf Hf O O O O O O O O Hf O O O O O O O Hf O O O O O O Hf Hf O O O O Hf O Hf Hf O O O Hf Hf O O O O Hf O O O Hf O Hf O O O Hf Hf Hf O Hf O Hf O Hf Hf Hf Hf O O Hf O O O In O Ca In O In O Ca O O O O In In In O", "tags": "1000001100100110001011011011110010101011100100010011000011100010000010102122111222221221122212122111122111111221111212211121222222222211112211111111111111111111111", "positions_angstrom": [[8.393, 9.454, 9.663], [5.124, 1.172, 6.264], [5.323, 3.706, 8.602], [8.865, 1.651, 5.967], [7.66, 2.62, 6.486], [10.136, 1.412, 6.937], [7.673, 1.426, 12.394], [3.276, 2.192, 15.008], [8.237, 4.099, 6.234], [4.528, 6.225, 8.608], [0.312, 8.35, 12.403], [8.641, 9.618, 8.094], [7.549, 8.554, 5.243], [3.444, 0.825, 11.983], [2.718, 2.305, 12.068], [0.167, 6.698, 8.628], [8.772, 8.165, 7.392], [3.753, 8.69, 9.069], [2.84, 9.944, 9.437], [9.89, 0.076, 7.816], [9.202, 4.145, 10.199], [3.623, 0.481, 10.418], [0.75, 8.021, 7.832], [9.797, 7.304, 11.631], [1.839, 8.815, 11.969], [2.434, 0.303, 8.128], [7.322, 8.69, 10.608], [8.244, 7.807, 11.611], [2.309, 3.667, 11.063], [3.38, 4.282, 10.043], [5.025, 7.752, 8.653], [9.002, 6.321, 5.424], [6.152, 1.764, 10.313], [10.246, 2.674, 7.966], [9.262, 1.633, 12.042], [6.013, 2.256, 8.799], [10.151, 0.556, 12.796], [3.163, 4.462, 7.205], [10.097, 2.895, 9.608], [2.035, 4.558, 12.366], [6.479, 9.804, 11.412], [3.552, 1.296, 5.884], [1.809, 5.321, 6.903], [2.829, 7.645, 12.418], [9.44, 5.14, 6.452], [1.423, 5.681, 8.456], [2.34, 0.419, 6.518], [9.01, 4.485, 11.82], [8.935, 7.883, 5.784], [7.305, 10.165, 7.37], [1.714, 9.27, 10.402], [7.522, 4.683, 12.346], [4.047, 4.688, 8.597], [1.264, 8.144, 6.283], [5.156, 1.198, 7.902], [0.493, 4.634, 6.182], [6.243, 7.856, 9.735], [6.338, 0.891, 11.662], [9.508, 1.599, 10.417], [9.471, 5.82, 7.93], [0.996, 1.225, 6.113], [10.416, 8.448, 5.379], [9.897, 5.801, 12.209], [2.024, 6.709, 6.036], [6.22, 2.295, 5.774], [6.49, 9.203, 6.322], [7.465, 2.416, 8.09], [5.609, 8.139, 7.177], [10.297, 7.174, 10.092], [2.268, 9.375, 5.996], [1.112, 3.127, 10.145], [5.518, 10.246, 5.587], [4.407, 5.062, 23.707], [9.351, 3.867, 17.621], [6.892, 10.311, 21.94], [8.367, 3.311, 23.327], [10.183, 6.766, 19.362], [8.723, 9.033, 18.357], [0.534, 2.109, 15.005], [1.642, 3.308, 21.941], [4.41, 8.56, 23.704], [6.889, 3.312, 21.944], [9.614, 3.32, 21.739], [4.41, 1.561, 23.704], [1.904, 10.258, 15.657], [5.777, 5.062, 22.234], [4.367, 10.313, 21.747], [3.717, 10.321, 17.639], [4.895, 6.74, 18.26], [1.642, 6.808, 21.943], [1.967, 1.556, 23.754], [9.662, 1.563, 23.693], [3.043, 1.76, 19.625], [0.528, 5.058, 22.226], [0.23, 8.554, 20.125], [7.221, 8.562, 23.755], [1.966, 5.056, 23.756], [8.449, 1.073, 18.786], [5.903, 9.469, 19.4], [5.12, 6.239, 14.482], [3.528, 6.597, 19.665], [0.532, 8.557, 22.224], [4.363, 6.813, 21.749], [1.443, 2.918, 17.634], [6.572, 3.669, 18.372], [6.728, 8.862, 16.495], [1.867, 3.226, 14.004], [5.597, 1.533, 20.117], [6.708, 5.656, 18.569], [0.532, 1.557, 22.223], [7.222, 1.56, 23.754], [9.454, 9.574, 15.565], [1.039, 10.435, 18.086], [7.1, 10.187, 18.022], [10.02, 10.358, 19.375], [1.967, 8.559, 23.755], [0.267, 1.694, 20.135], [6.891, 6.811, 21.945], [1.644, 10.308, 21.938], [0.261, 0.144, 14.66], [5.478, 5.089, 20.16], [1.812, 6.831, 18.522], [9.66, 5.063, 23.7], [1.577, 3.178, 19.561], [9.662, 8.559, 23.695], [8.368, 6.809, 23.328], [4.362, 3.316, 21.749], [9.615, 6.812, 21.739], [7.22, 5.061, 23.757], [3.112, 3.307, 23.333], [8.368, 10.309, 23.325], [5.779, 1.56, 22.233], [9.618, 10.312, 21.739], [3.114, 10.307, 23.33], [0.426, 4.933, 20.03], [2.483, 1.311, 16.963], [3.276, 8.604, 19.804], [4.738, 3.186, 19.393], [3.114, 6.807, 23.333], [5.78, 8.561, 22.232], [4.143, 10.391, 19.639], [8.352, 5.924, 19.522], [8.514, 6.851, 14.596], [8.579, 7.856, 16.249], [7.056, 6.277, 16.718], [3.186, 7.648, 15.904], [3.088, 4.529, 19.525], [5.221, 2.427, 15.699], [2.432, 10.235, 12.69], [0.622, 4.949, 16.814], [3.067, 6.507, 14.092], [6.807, 3.591, 15.184], [5.233, 7.429, 16.252], [9.72, 3.152, 12.546], [8.668, 3.247, 19.725], [4.961, 1.024, 12.575], [9.981, 6.871, 17.346], [4.185, 2.567, 17.483], [1.98, 4.913, 14.967], [2.182, 8.71, 17.422], [7.064, 5.456, 14.224], [7.941, 2.799, 16.806], [6.685, 1.186, 16.607]]}, "structure_after_r2SCAN": {"cell_angstrom": [10.5, 10.5, 29.0], "elements": "O Si O O Si Si O O O O O Si O Si O Si O O Si O O O O Si Si O Si O Si O Si O O O Si Si O O Si O O O Si O Si O Si Si Si O O O Si Si O O O Si O O O O O O O Si O O O O O O O O O Hf Hf O O O O O O O O Hf O O O O O O O Hf O O O O O O Hf Hf O O O O Hf O Hf Hf O O O Hf Hf O O O O Hf O O O Hf O Hf O O O Hf Hf Hf O Hf O Hf O Hf Hf Hf Hf O O Hf O O O In O Ca In O In O Ca O O O O In In In O", "tags": "1000001100100110001011011011110010101011100100010011000011100010000010102122111222221221122212122111122111111221111212211121222222222211112211111111111111111111111", "positions_angstrom": [[8.368, 9.496, 9.66], [5.124, 1.172, 6.264], [5.323, 3.706, 8.602], [8.865, 1.651, 5.967], [7.66, 2.62, 6.486], [10.136, 1.412, 6.937], [7.639, 1.402, 12.422], [2.739, 1.849, 14.593], [8.237, 4.099, 6.234], [4.528, 6.225, 8.608], [0.199, 8.484, 12.406], [8.641, 9.618, 8.094], [7.549, 8.554, 5.243], [3.406, 0.797, 11.952], [2.629, 2.246, 11.936], [0.167, 6.698, 8.628], [8.772, 8.165, 7.392], [3.753, 8.69, 9.069], [2.834, 9.942, 9.424], [9.89, 0.076, 7.816], [9.337, 4.299, 10.152], [3.66, 0.446, 10.397], [0.75, 8.021, 7.832], [9.734, 7.357, 11.617], [1.778, 8.8, 11.862], [2.434, 0.303, 8.128], [7.281, 8.736, 10.591], [8.197, 7.852, 11.577], [2.264, 3.598, 10.965], [3.347, 4.244, 9.995], [5.025, 7.752, 8.653], [9.002, 6.321, 5.424], [6.132, 1.8, 10.328], [10.246, 2.674, 7.966], [9.158, 1.696, 11.911], [6.013, 2.256, 8.799], [10.252, 0.679, 12.438], [3.163, 4.462, 7.205], [10.063, 2.958, 9.56], [1.885, 4.509, 12.206], [6.418, 9.836, 11.39], [3.552, 1.296, 5.884], [1.809, 5.321, 6.903], [2.57, 7.468, 12.136], [9.44, 5.14, 6.452], [1.423, 5.681, 8.456], [2.34, 0.419, 6.518], [8.982, 4.57, 11.752], [8.935, 7.883, 5.784], [7.305, 10.165, 7.37], [1.628, 9.332, 10.322], [7.452, 4.613, 12.108], [4.047, 4.688, 8.597], [1.264, 8.144, 6.283], [5.156, 1.198, 7.902], [0.493, 4.634, 6.182], [6.236, 7.868, 9.723], [6.285, 0.917, 11.675], [9.238, 1.762, 10.291], [9.471, 5.82, 7.93], [0.996, 1.225, 6.113], [10.416, 8.448, 5.379], [9.848, 5.871, 12.236], [2.024, 6.709, 6.036], [6.22, 2.295, 5.774], [6.49, 9.203, 6.322], [7.465, 2.416, 8.09], [5.609, 8.139, 7.177], [10.287, 7.198, 10.094], [2.268, 9.375, 5.996], [1.086, 2.988, 10.076], [5.518, 10.246, 5.587], [3.762, 4.914, 23.18], [8.752, 3.742, 17.019], [6.247, 10.163, 21.413], [7.722, 3.164, 22.8], [9.578, 6.619, 18.889], [8.066, 8.914, 17.887], [0.159, 1.65, 14.878], [0.997, 3.16, 21.414], [3.764, 8.412, 23.177], [6.244, 3.164, 21.417], [8.969, 3.172, 21.212], [3.765, 1.413, 23.177], [1.4, 9.799, 15.284], [5.132, 4.914, 21.707], [3.722, 10.165, 21.22], [3.202, 10.219, 17.135], [4.3, 6.559, 17.728], [0.997, 6.66, 21.416], [1.322, 1.408, 23.227], [9.017, 1.415, 23.166], [2.437, 1.588, 19.134], [-0.117, 4.911, 21.699], [-0.389, 8.426, 19.6], [6.576, 8.414, 23.228], [1.321, 4.908, 23.229], [7.848, 0.957, 18.201], [5.26, 9.24, 19.01], [4.618, 5.972, 14.02], [2.961, 6.388, 19.149], [-0.114, 8.409, 21.697], [3.718, 6.666, 21.222], [0.86, 2.789, 17.188], [6.001, 3.474, 17.866], [6.095, 8.703, 16.061], [1.269, 2.895, 13.697], [4.99, 1.341, 19.56], [6.105, 5.452, 18.025], [-0.113, 1.41, 21.696], [6.577, 1.412, 23.227], [8.852, 9.396, 15.045], [0.458, 10.298, 17.609], [6.419, 10.017, 17.6], [9.408, 10.234, 18.852], [1.322, 8.411, 23.228], [-0.368, 1.552, 19.616], [6.246, 6.663, 21.418], [0.999, 10.161, 21.411], [-0.146, -0.265, 14.247], [4.859, 4.952, 19.625], [1.177, 6.576, 18.06], [9.015, 4.916, 23.173], [0.994, 3.017, 19.093], [9.017, 8.412, 23.168], [7.723, 6.662, 22.801], [3.717, 3.169, 21.222], [8.97, 6.664, 21.212], [6.575, 4.913, 23.23], [2.467, 3.159, 22.806], [7.723, 10.162, 22.798], [5.134, 1.413, 21.706], [8.973, 10.164, 21.212], [2.469, 10.159, 22.804], [-0.224, 4.744, 19.509], [1.834, 1.141, 16.506], [2.608, 8.415, 19.154], [4.151, 3.02, 18.867], [2.469, 6.659, 22.806], [5.135, 8.414, 21.705], [3.499, 10.22, 19.125], [7.743, 5.748, 18.971], [7.999, 6.731, 14.172], [7.97, 7.735, 15.814], [6.467, 6.111, 16.188], [2.571, 7.287, 15.442], [2.49, 4.369, 19.029], [4.66, 2.232, 15.272], [2.479, 10.126, 12.606], [0.09, 4.861, 16.45], [2.559, 6.07, 13.669], [6.278, 3.346, 14.722], [4.627, 7.263, 15.729], [9.684, 3.193, 12.492], [8.143, 3.178, 19.161], [4.905, 1.06, 12.581], [9.387, 6.785, 16.891], [3.56, 2.473, 16.996], [1.396, 4.53, 14.677], [1.63, 8.456, 17.0], [6.599, 5.255, 13.946], [7.428, 2.485, 16.336], [6.071, 0.959, 16.126]]}, "run_times": ["melt and quench of 2 cells with the learned potential PET-MAD, 64 runs (163 atoms): 2,152 to 5,158 s each on 4 vCPUs (AMD EPYC, Intel Xeon).", "r²SCAN relaxation, 127 runs (163 atoms): 127 to 1,056 s each on 16 vCPUs (AMD EPYC, Intel Xeon).", "HSE06 single point, 4 runs (163 atoms): 449 to 488 s each on 16 vCPUs (AMD EPYC)."]}